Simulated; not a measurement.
{"formula": "Fe4Co", "space_group": "R-3m", "property": "Bader charges", "method": {"name": "r²SCAN, with Bader's analysis of the density", "program": "our DFT code", "known_error": "In our tests on over 100 crystals, our DFT code's and VASP's mean charges of an element differed by 0.01 e in the median, and by about 0.3 e at most, in perchlorates, where our DFT code's match a calculation with all the electrons."}, "notes": ["Sites are numbered by element in the order of the structure's list, and are given only where an element's atoms differ by 0.05 e or more.", "A Bader charge is not an oxidation state: in a salt it's usually smaller, and in an alloy it also counts how the atoms share the space.", "Our own script averages the atoms' charges, and gives any maximum of the density on a bond between two like atoms of a non-metal or metalloid to those atoms.", "Electrons between the atoms, as in an electride, count as an atom's unless the density has a maximum there.", "The remaining notes are on the crystal's structure and ground state.", "r²SCAN puts the magnetic metals Cr, Fe and Co too low in energy beside many of their compounds, so one that has been made can seem unstable, most of all where that element is among its competing phases.", "r²SCAN can give a metal moments that are too large, or that the real one lacks, and can choose the wrong order."], "caution": "The crystal's structure or ground state is in some doubt; see the notes after the results.", "values": {"mean_charges_e": {"Fe": 0.07, "Co": -0.27}, "charges_of_unlike_sites_e": {"Fe1": 0.02, "Fe2": 0.11}, "mean_basin_volumes_Å3": {"Fe": 11.4, "Co": 12.0}}, "structure": {"cell": {"a": 4.012, "c": 12.409}, "sites": [["Fe", "6c", 0, 0, 0.1968], ["Fe", "6c", 0, 0, 0.3986], ["Co", "3a", 0, 0, 0]], "relaxed_in": "r²SCAN", "starting_structure": "a calculated one from the Alexandria database"}, "ground_state": {"method": "r²SCAN", "program": "our DFT code", "energy_above_hull_meV_per_atom": 7, "magnetic_order": "ferromagnetic"}, "notes_on_the_results": {"notes": ["The remaining notes are on the crystal's structure and ground state.", "The crystal lies 7 meV per atom above another structure of this formula, one from Alexandria in space group I4/mmm."]}, "run_times": {"this_property": ["Our DFT code, r²SCAN single point with Bader charges (5 atoms, 1,600 k-points, spin-polarised): 50 s on 4 vCPUs (AMD EPYC)."]}}